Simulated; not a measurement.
{"formula": "Ba(NH2)2", "space_group": "I4_1/amd", "property": "refractive index and optical absorption", "method": {"name": "r²SCAN by independent particles, moved to HSE06's gap, without excitons, local fields, phonons or spin–orbit coupling", "program": "dft", "known_error": "In our tests on 54 crystals with direct gaps over 1.2 eV, it missed the refractive index measured below the gap by 3% on average, while Abbe numbers were about a quarter too high, and absorption near the edge was often only half the measured."}, "notes": ["The onsets share the error of HSE06's gap. In our tests on 150 semiconductors to which it gave 1 to 4 eV, HSE06 missed the measured gap by 0.3 eV on average, and was up to about 1 eV too narrow in ionic ones.", "The remaining notes are on the crystal's structure and ground state.", "The gap in r²SCAN is typically 20 to 30% too narrow, by our tests."], "caution": "The crystal's structure or ground state is in some doubt; see the notes after the results.", "values": {"refractive_index_at_long_wavelengths": 1.62, "electronic_permittivity": 2.61, "refractive_index_at_589_nm": 1.64, "refractive_index_at_589_nm_by_polarisation": {"across c": 1.64, "along c": 1.65}, "birefringence_at_long_wavelengths": 0.004, "birefringence_at_589_nm": 0.002, "abbe_number": 29, "onset_of_direct_absorption_at_1_per_μm_eV": 3.58, "onset_above_band_gap_eV": 0.12, "onset_of_direct_absorption_at_10_per_μm_eV": 5.54, "direct_absorption_at_589_nm_per_μm": 0, "efficiency_of_an_ideal_solar_cell_0.5_μm_thick_by_direct_absorption_percent": 0.9}, "structure": {"origin_choice": 2, "cell": {"a": 5.842, "c": 11.877}, "sites": [["Ba", "4a", 0, 0.75, 0.125], ["N", "8e", 0, 0.25, 0.1098], ["H", "16h", 0, 0.1126, 0.5866]], "relaxed_in": "r²SCAN", "starting_structure": "a calculated one, made by putting other elements into a structure from the Materials Project or the Crystallography Open Database and relaxing it with the learned potential PET-OMat"}, "ground_state": {"method": "r²SCAN", "program": "dft", "energy_above_hull_meV_per_atom": 16, "magnetic_order": "none"}, "notes_on_the_results": {"notes": ["Every transition is moved up by 0.91 eV, which makes the least direct gap 3.53 eV, as in HSE06. The band gap in HSE06 is 3.46 eV, and without phonons nothing is absorbed between the two.", "The transition across r²SCAN's least direct gap, at Γ, is allowed: its Kane energy 2|p|²/m is 1.06 eV, as a mean over polarisations (1.6 across c and 0.00 along c). That is summed over the 4 transitions within about 0.03 eV of the lowest.", "Some polarisation reaches 1 per μm at 3.55 eV, and at 4.94 eV all of them do, a spread of 1.39 eV. By axis, it is first reached at 3.55 eV across c and 4.94 eV along c.", "Up to 11 eV, the mean ε₂, smoothed by 0.1 eV, has a peak of 2.7 at 8.7 eV.", "The remaining notes are on the crystal's structure and ground state.", "The crystal lies 16 meV per atom above another structure of this formula, one from our own calculations in space group P-1."]}, "run_times": {"this_property": ["HSE06 single point with band energies (14 atoms, 75 k-points, bands at 2 k-points): 9 s on 16 vCPUs (AMD EPYC).", "r²SCAN single point with independent-particle optics (14 atoms, 75 k-points, 78 bands, k·p interpolation between the k-points): 13 s on 4 vCPUs (AMD EPYC).", "r²SCAN single point with independent-particle optics (14 atoms, 75 k-points, 1 k-point for the optics, 33 empty bands): 4 s on 4 vCPUs (AMD EPYC).", "Together these used 3.5 vCPU-minutes."]}}